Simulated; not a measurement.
{"formula": "Cs2CdBr3Cl", "space_group": "Immm", "property": "refractive index and optical absorption", "method": {"name": "r²SCAN+rVV10 by independent particles, moved to HSE06's gap, without excitons, local fields, phonons or spin–orbit coupling", "program": "dft", "known_error": "In our tests on 54 crystals with direct gaps over 1.2 eV, it missed the refractive index measured below the gap by 3% on average, while Abbe numbers were about a quarter too high, and absorption near the edge was often only half the measured."}, "notes": ["The onsets share the error of HSE06's gap. In our tests on 31 oxides and halides of Zn, Cd, Ga, In, Ge, Sn or Sb, HSE06's gap was nearly always narrower than the measured one, by 0.55 eV on average.", "The remaining notes are on the crystal's structure and ground state.", "The gap of a halide in r²SCAN+rVV10 is typically 25 to 35% too narrow, by our tests."], "caution": "Some of these results are doubtful; see the notes after them.", "values": {"refractive_index_at_long_wavelengths": 1.77, "electronic_permittivity": 3.12, "refractive_index_at_589_nm": 1.81, "refractive_index_at_589_nm_by_polarisation": {"along a": 1.78, "along b": 1.81, "along c": 1.82}, "birefringence_at_long_wavelengths": 0.033, "birefringence_at_589_nm": 0.038, "abbe_number": 28, "onset_of_direct_absorption_at_1_per_μm_eV": 4.17, "onset_above_band_gap_eV": 0.4, "onset_of_direct_absorption_at_10_per_μm_eV": 4.8, "direct_absorption_at_589_nm_per_μm": 0, "efficiency_of_an_ideal_solar_cell_0.5_μm_thick_by_direct_absorption_percent": 0.0}, "structure": {"cell": {"a": 5.298, "b": 5.478, "c": 17.569}, "sites": [["Cs", "4i", 0, 0, 0.3604], ["Cd", "2a", 0, 0, 0], ["Br", "2d", 0.5, 0, 0.5], ["Br", "4i", 0, 0, 0.1564], ["Cl", "2b", 0, 0.5, 0.5]], "relaxed_in": "r²SCAN+rVV10", "starting_structure": "a calculated one from the Alexandria database"}, "ground_state": {"method": "r²SCAN+rVV10", "program": "dft", "energy_above_hull_meV_per_atom": 6, "magnetic_order": "none"}, "notes_on_the_results": {"notes": ["Every transition is moved up by 0.66 eV, which makes the least direct gap 4.11 eV, as in HSE06. The band gap in HSE06 is 3.77 eV, and without phonons nothing is absorbed between the two.", "The transition across r²SCAN+rVV10's least direct gap, at Γ, is allowed: its Kane energy 2|p|²/m is 1.39 eV, as a mean over polarisations (1.8 along a, 2.4 along b and 0.00 along c). That is summed over the 2 transitions within about 0.03 eV of the lowest. Another strong transition lies only 0.11 eV higher, and isn't counted.", "The polarisations' onsets lie close together: their spread, from where one reaches 1 per μm to where all do, is 0.06 eV.", "Up to 11 eV, the mean ε₂, smoothed by 0.1 eV, has peaks of 1.1 at 5.2 eV, 3.8 at 7.2 eV and 4.2 at 9.1 eV.", "Spin–orbit coupling, which is left out, narrows the band gap by 0.07 eV, and may move the onsets by as much."]}, "run_times": {"this_property": ["HSE06 single point with band energies (7 atoms, 32 k-points, bands at 3 k-points): 15 s on 16 vCPUs (Intel Xeon).", "r²SCAN+rVV10 single point with independent-particle optics (7 atoms, 64 k-points, 77 bands, k·p interpolation between the k-points): 40 s on 4 vCPUs (Intel Xeon).", "r²SCAN+rVV10 single point with independent-particle optics (7 atoms, 64 k-points, 1 k-point for the optics, 18 empty bands): 25 s on 4 vCPUs (Intel Xeon).", "Together these used 8.3 vCPU-minutes."]}}